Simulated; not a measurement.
{"formula": "K2LaPuSe4", "space_group": "P2/m", "property": "Bader charges", "method": {"name": "r²SCAN+rVV10, with Bader's analysis of the density", "program": "our DFT code", "known_error": "In our tests on over 100 crystals, our DFT code's and VASP's mean charges of an element differed by 0.01 e in the median, and by about 0.3 e at most, in perchlorates, where our DFT code's match a calculation with all the electrons."}, "notes": ["A Bader charge is not an oxidation state: in a salt it's usually smaller, and in an alloy it also counts how the atoms share the space.", "Our own script averages the atoms' charges, and gives any maximum of the density on a bond between two like atoms of a non-metal or metalloid to those atoms.", "The values leave out spin–orbit coupling.", "The remaining notes are on the crystal's structure and ground state.", "A partly filled 5f shell has several states in r²SCAN, and a calculation can end in one that is up to 0.1 eV per atom above the lowest, with another gap and another ranking of the magnetic orders.", "r²SCAN puts the filled 5f levels of plutonium too high and the empty ones too low, so the real gap may be much wider than r²SCAN's.", "With spin–orbit coupling a gap in r²SCAN+rVV10 is usually too narrow, so it needn't be nearer the real one than the gap without.", "r²SCAN+rVV10 can choose the wrong magnetic order, or give one to a crystal that really has none."], "caution": "The crystal's structure or ground state is in some doubt; see the notes after the results.", "values": {"mean_charges_e": {"K": 0.8, "La": 1.85, "Pu": 1.75, "Se": -1.3}, "mean_basin_volumes_Å3": {"K": 21.7, "La": 22.2, "Pu": 22.1, "Se": 40.0}}, "structure": {"cell": {"a": 7.566, "b": 4.349, "c": 7.932, "beta": 108.52}, "sites": [["K", "1a", 0, 0, 0], ["K", "1e", 0.5, 0.5, 0], ["La", "1f", 0, 0.5, 0.5], ["Pu", "1g", 0.5, 0, 0.5], ["Se", "2m", 0.2438, 0, 0.715], ["Se", "2n", 0.2689, 0.5, 0.289]], "relaxed_in": "r²SCAN+rVV10", "starting_structure": "a calculated one from the Alexandria database"}, "ground_state": {"method": "r²SCAN+rVV10", "program": "our DFT code", "energy_above_hull_meV_per_atom": 2, "magnetic_order": "ferromagnetic", "kind_of_order_is_decided_in_this_method": false}, "notes_on_the_results": {"notes": ["The remaining notes are on the crystal's structure and ground state.", "The ground state's moments on plutonium are the spins alone, without the orbital moments that spin–orbit coupling brings. The real moments on plutonium, and their order, may be quite different, or they may vanish.", "The magnetic order is undecided, since the lowest states are too close to rank with confidence."]}, "run_times": {"this_property": ["Our DFT code, r²SCAN+rVV10 single point with Bader charges (8 atoms, 160 k-points, spin-polarised): 58 s on 16 vCPUs (Intel Xeon)."]}}